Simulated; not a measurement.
{"material": "amorphous SiO₂/largely crystalline HfO₂ with an oxide layer of 75% Sc and 25% Zr", "family": "dipole layers between amorphous silica and largely crystalline hafnia", "design": {"dopant": "Sc", "codopant": "Zr", "share": 25}, "added_cations_1e14_per_cm2": {"Sc": 5.44, "Zr": 1.81}, "method": "Learned potentials made this structure. NEP89 quenched the two films, and PET-MAD relaxed them, and then, with every mass set to 25 u, melted the middle of the stack at 5000 K, held it at 3200 K for 4.5 ps, cooled it to 1400 K in 9 ps and then to 100 K, and relaxed it. r²SCAN at 500 eV (PAW, Γ point, dipole correction) then relaxed it for up to 12 steps, towards 0.12 eV/Å. Atoms tagged 0 stayed where the potentials put them, and those tagged 2 moved as one body. The undoped stacks' and crystalline oxides' values were calculated beforehand in the DFT code, with the same PAW files. A threshold shift is the vacuum step of a blank, which is the same stack with a layer of HfO₂, less this stack's.", "check_against_measurements": "This method missed its check: for six elements, differences between mean shifts were 0.32 V off, where 0.25 was allowed and predicting no change gives 0.44. That supports a large change's direction, and not its size. The other quantities are unchecked. Measured with Sc alone, in other stacks: −0.05 V for a whole film of its oxide, with fixed charge taken out (Adachi et al., ECS Transactions 11(4), 157, 2007). No measured shift was compared for Zr.", "limits": "There is no silicon channel, gate metal or fixed charge, and the layer was put at the interface by hand. The potentials have no explicit long-range electrostatics. PET-MAD's energies favour large dipoles more than r²SCAN's do, so it probably exaggerates differences between layers. The slab's free faces can set its gap. The melt's height is fixed by an assumed volume for each oxide, which the added thickness mostly repeats.", "note": "This is one small glass. Its step scatters from glass to glass by 0.6 to 1.2 V, depending on the layer, so only the mean of many is a prediction. A state's shares are as the DFT code divides it among the atoms, and another division would give other shares.", "zero_of_the_shifts": "The blank only adds HfO₂ to HfO₂, which should shift nothing, yet its vacuum step lies 0.26 ± 0.05 V from that of the stack with no layer, for an unknown cause. So the zero of these shifts is unsure by about that much, and those from the blank were mostly more negative than the measured ones. This layer's mean shift is negative from the blank and positive from the stack with no layer, so the calculation doesn't show which way it moves a threshold.", "threshold_shift_of_all_cells_V": {"mean": -0.124, "standard_error": 0.065, "cells": 127, "mean_from_the_stack_with_no_layer": 0.14}, "r2SCAN": {"vacuum_step_hafnia_less_silica_eV": -1.141, "slab_gap_eV": 3.847, "highest_filled_state_shares": {"O": 0.94, "Si": 0.0, "Hf": 0.06, "Sc": 0.0, "Zr": 0.0}, "lowest_empty_state_shares": {"O": 0.33, "Si": 0.0, "Hf": 0.34, "Sc": 0.3, "Zr": 0.03}, "threshold_shift_V": -0.536, "largest_force_left_eV_per_angstrom": 0.117, "dopants": {"Sc": {"effective_coordination_number": 5.16, "oxygen_bond_angstrom": 2.115, "share_of_its_oxygens_on_Si": 0.42, "share_of_its_oxygens_on_Hf": 0.54}, "Zr": {"effective_coordination_number": 5.79, "oxygen_bond_angstrom": 2.114, "share_of_its_oxygens_on_Si": 0.18, "share_of_its_oxygens_on_Hf": 0.64}}, "Si_O_Si_bridges": 43, "oxygens_on_one_Si": 10, "O_O_bonds": 0}, "structure_from_the_learned_potentials": {"cell_angstrom": [10.5, 10.5, 29.0], "elements": "O O O O Si O O Si Si Si O O Si O O O O Si Si O O O O O Si Si O Si O O O O O Si Si Si O Si Si Si Si O O O O O O Si O O O O O O O O O O Si Si Si O O Si O O Si O O O Si O O O Hf O O Hf O O O Hf O O Hf O Hf Hf O O O O Hf Hf Hf O O O Hf Hf O O O O O O O Hf Hf Hf Hf O O Hf Hf O O O O Hf O O Hf Hf O Hf O Hf O O O Hf O O O O O O Hf O O O O O O O O Sc O O Sc O O Sc Sc Zr Sc O O O O O O Sc Zr", "tags": "010010111110011101101110100110101000000001110010011010100001000001101110212112121222212221121112211222222211111112221111121121121212121222221211111111111111111111111", "positions_angstrom": [[6.782, 2.084, 7.651], [8.014, 5.526, 13.328], [2.41, 1.189, 8.448], [6.141, 0.869, 5.411], [0.879, 6.928, 11.628], [6.708, 7.78, 6.679], [4.528, 7.292, 12.686], [10.466, 1.207, 11.65], [9.522, 6.408, 9.314], [7.082, 9.161, 13.108], [5.145, 2.074, 12.111], [4.824, 8.987, 5.532], [7.979, 6.825, 7.097], [4.521, 4.74, 12.344], [4.566, 6.11, 10.173], [0.216, 7.12, 10.165], [10.348, 5.186, 8.333], [2.469, 0.382, 9.887], [8.555, 6.488, 12.136], [9.706, 1.882, 8.053], [1.398, 1.039, 10.901], [7.649, 0.031, 13.884], [8.497, 5.963, 10.556], [5.014, 4.557, 7.848], [5.309, 0.647, 11.303], [10.426, 5.354, 6.717], [1.465, 5.712, 6.265], [2.568, 2.752, 14.033], [2.138, 9.346, 9.48], [2.702, 5.34, 8.543], [10.212, 6.086, 12.448], [10.083, 3.88, 6.161], [10.085, 2.654, 12.2], [9.359, 0.531, 8.888], [7.016, 2.098, 6.038], [4.957, 0.007, 6.139], [5.346, 5.989, 5.589], [6.513, 0.741, 8.508], [1.21, 9.049, 8.171], [5.143, 7.518, 6.199], [9.977, 2.309, 6.507], [7.955, 8.044, 12.173], [0.013, 0.229, 13.038], [2.949, 1.271, 14.546], [9.336, 6.486, 6.222], [7.905, 10.429, 8.526], [3.854, 0.298, 10.702], [2.366, 6.455, 7.416], [0.948, 1.643, 6.172], [5.96, 9.902, 12.13], [6.2, 1.067, 10.034], [7.331, 5.355, 7.287], [0.849, 8.371, 12.344], [8.602, 1.874, 5.698], [3.993, 3.549, 10.104], [1.222, 7.476, 7.961], [6.362, 3.542, 5.638], [3.753, 7.246, 7.062], [2.174, 0.802, 6.852], [3.988, 6.168, 11.714], [5.979, 4.816, 6.568], [10.334, 9.829, 8.446], [5.356, 10.391, 7.737], [4.13, 4.898, 9.164], [1.809, 9.721, 6.824], [1.013, 2.968, 14.56], [4.135, 3.299, 11.714], [3.577, 0.885, 6.031], [9.403, 0.744, 10.504], [2.327, 6.222, 11.632], [0.132, 9.14, 13.566], [8.545, 7.534, 8.417], [7.712, 5.698, 21.762], [0.83, 1.995, 17.916], [2.46, 6.818, 22.059], [4.46, 10.365, 18.089], [7.749, 1.908, 17.671], [9.462, 1.566, 22.06], [3.756, 2.214, 17.6], [7.71, 8.225, 21.57], [5.852, 5.44, 15.549], [4.21, 4.234, 23.159], [4.202, 2.977, 21.576], [5.96, 8.19, 23.522], [2.46, 1.569, 22.06], [8.093, 4.598, 17.554], [5.962, 6.816, 22.054], [4.209, 9.483, 23.157], [2.463, 5.384, 23.589], [9.362, 8.558, 14.336], [0.48, 10.037, 18.688], [0.707, 8.224, 21.573], [9.665, 5.958, 18.05], [0.919, 8.214, 19.463], [4.242, 2.871, 19.444], [5.963, 5.382, 23.583], [0.708, 2.975, 21.578], [5.349, 6.847, 19.744], [6.511, 0.238, 18.38], [5.961, 1.567, 22.059], [9.461, 2.939, 23.531], [2.458, 8.191, 23.528], [5.96, 0.131, 23.586], [2.461, 0.133, 23.587], [4.21, 0.452, 21.767], [7.71, 2.974, 21.575], [8.405, 7.013, 16.624], [9.585, 0.772, 18.012], [7.874, 3.289, 19.239], [2.356, 0.536, 18.469], [4.446, 8.687, 19.538], [2.539, 6.666, 15.099], [6.46, 10.357, 16.311], [0.71, 9.48, 23.158], [7.711, 9.479, 23.156], [9.461, 0.129, 23.587], [2.432, 6.924, 19.966], [2.596, 9.54, 19.783], [6.086, 1.918, 19.762], [2.321, 8.237, 16.231], [9.293, 1.846, 19.766], [7.711, 0.45, 21.769], [3.815, 5.896, 18.828], [7.54, 1.458, 15.32], [9.46, 8.188, 23.525], [0.88, 3.448, 19.378], [9.518, 0.72, 15.944], [7.712, 4.233, 23.156], [1.213, 9.322, 14.757], [9.459, 5.382, 23.585], [0.782, 7.474, 17.526], [0.711, 4.231, 23.162], [2.442, 1.864, 19.982], [5.959, 2.942, 23.527], [4.076, 8.921, 15.366], [0.711, 0.448, 21.768], [0.712, 5.697, 21.769], [2.459, 2.941, 23.532], [9.462, 6.816, 22.056], [4.202, 8.227, 21.573], [9.54, 4.398, 19.604], [4.21, 5.7, 21.768], [9.757, 7.056, 19.732], [2.751, 4.303, 19.608], [3.316, 3.896, 14.893], [3.642, 7.716, 17.812], [5.635, 2.17, 15.547], [4.355, 0.35, 15.962], [10.076, 5.201, 15.315], [2.261, 10.407, 16.596], [0.997, 0.798, 15.221], [6.152, 9.563, 19.85], [3.319, 5.105, 17.054], [8.099, 8.87, 15.885], [9.801, 3.998, 13.598], [4.775, 3.881, 16.372], [1.619, 4.974, 15.863], [8.258, 3.265, 14.785], [0.757, 4.752, 17.779], [6.608, 8.24, 14.397], [5.33, 4.28, 18.505], [8.282, 9.744, 17.954], [2.717, 2.942, 12.441], [4.788, 7.212, 14.599], [7.955, 5.32, 15.524]]}, "structure_after_r2SCAN": {"cell_angstrom": [10.5, 10.5, 29.0], "elements": "O O O O Si O O Si Si Si O O Si O O O O Si Si O O O O O Si Si O Si O O O O O Si Si Si O Si Si Si Si O O O O O O Si O O O O O O O O O O Si Si Si O O Si O O Si O O O Si O O O Hf O O Hf O O O Hf O O Hf O Hf Hf O O O O Hf Hf Hf O O O Hf Hf O O O O O O O Hf Hf Hf Hf O O Hf Hf O O O O Hf O O Hf Hf O Hf O Hf O O O Hf O O O O O O Hf O O O O O O O O Sc O O Sc O O Sc Sc Zr Sc O O O O O O Sc Zr", "tags": "010010111110011101101110100110101000000001110010011010100001000001101110212112121222212221121112211222222211111112221111121121121212121222221211111111111111111111111", "positions_angstrom": [[6.782, 2.084, 7.651], [8.043, 5.689, 13.223], [2.41, 1.189, 8.448], [6.141, 0.869, 5.411], [0.933, 7.06, 11.554], [6.708, 7.78, 6.679], [4.652, 7.397, 12.545], [10.468, 1.351, 11.568], [9.547, 6.423, 9.284], [7.173, 9.295, 12.984], [5.132, 2.13, 12.098], [4.824, 8.987, 5.532], [7.979, 6.825, 7.097], [4.57, 4.82, 12.273], [4.592, 6.145, 10.102], [0.227, 7.18, 10.108], [10.348, 5.186, 8.333], [2.463, 0.4, 9.882], [8.608, 6.627, 12.042], [9.706, 1.882, 8.053], [1.393, 1.129, 10.834], [7.734, 0.205, 13.682], [8.539, 5.98, 10.521], [5.014, 4.557, 7.848], [5.292, 0.709, 11.278], [10.426, 5.354, 6.717], [1.465, 5.712, 6.265], [2.571, 2.936, 13.887], [2.136, 9.358, 9.482], [2.702, 5.34, 8.543], [10.262, 6.249, 12.394], [10.083, 3.88, 6.161], [10.093, 2.815, 12.067], [9.359, 0.531, 8.888], [7.016, 2.098, 6.038], [4.957, 0.007, 6.139], [5.346, 5.989, 5.589], [6.513, 0.741, 8.508], [1.21, 9.049, 8.171], [5.143, 7.518, 6.199], [9.977, 2.309, 6.507], [8.01, 8.176, 12.02], [0.056, 0.404, 12.955], [2.989, 1.459, 14.361], [9.336, 6.486, 6.222], [7.905, 10.429, 8.526], [3.834, 0.331, 10.713], [2.366, 6.455, 7.416], [0.948, 1.643, 6.172], [5.967, 9.97, 12.072], [6.173, 1.131, 10.008], [7.331, 5.355, 7.287], [0.895, 8.54, 12.19], [8.602, 1.874, 5.698], [4.04, 3.545, 10.06], [1.222, 7.476, 7.961], [6.362, 3.542, 5.638], [3.753, 7.246, 7.062], [2.174, 0.802, 6.852], [4.043, 6.253, 11.645], [5.979, 4.816, 6.568], [10.334, 9.829, 8.446], [5.356, 10.391, 7.737], [4.13, 4.898, 9.164], [1.809, 9.721, 6.824], [1.025, 3.12, 14.413], [4.168, 3.374, 11.666], [3.577, 0.885, 6.031], [9.386, 0.785, 10.491], [2.38, 6.352, 11.589], [0.181, 9.304, 13.416], [8.545, 7.534, 8.417], [7.84, 5.992, 21.494], [0.927, 2.232, 17.638], [2.588, 7.112, 21.791], [4.562, 10.626, 17.84], [7.852, 2.16, 17.442], [9.59, 1.86, 21.792], [3.844, 2.471, 17.355], [7.838, 8.519, 21.302], [5.924, 5.648, 15.37], [4.338, 4.528, 22.891], [4.33, 3.271, 21.308], [6.088, 8.484, 23.254], [2.588, 1.863, 21.792], [8.171, 4.845, 17.363], [6.09, 7.11, 21.786], [4.337, 9.777, 22.888], [2.591, 5.678, 23.32], [9.401, 8.719, 14.152], [0.582, 10.276, 18.416], [0.835, 8.518, 21.304], [9.771, 6.204, 17.834], [1.032, 8.475, 19.21], [4.344, 3.134, 19.2], [6.091, 5.676, 23.314], [0.836, 3.269, 21.309], [5.485, 7.122, 19.483], [6.601, 0.509, 18.172], [6.089, 1.86, 21.79], [9.589, 3.233, 23.262], [2.586, 8.485, 23.26], [6.088, 0.424, 23.317], [2.589, 0.426, 23.318], [4.338, 0.746, 21.498], [7.838, 3.268, 21.306], [8.493, 7.252, 16.458], [9.676, 1.022, 17.795], [7.983, 3.556, 19.006], [2.457, 0.79, 18.214], [4.551, 8.946, 19.276], [2.649, 6.884, 14.877], [6.569, 10.581, 16.104], [0.838, 9.774, 22.889], [7.839, 9.773, 22.887], [9.589, 0.423, 23.319], [2.574, 7.213, 19.697], [2.701, 9.802, 19.522], [6.199, 2.192, 19.526], [2.433, 8.458, 16.006], [9.439, 2.13, 19.522], [7.839, 0.744, 21.5], [3.947, 6.15, 18.582], [7.612, 1.663, 15.102], [9.588, 8.482, 23.257], [0.984, 3.69, 19.123], [9.57, 0.876, 15.736], [7.84, 4.526, 22.887], [1.261, 9.481, 14.598], [9.588, 5.676, 23.316], [0.914, 7.692, 17.288], [0.839, 4.525, 22.893], [2.551, 2.128, 19.718], [6.088, 3.236, 23.258], [4.18, 9.149, 15.125], [0.839, 0.742, 21.499], [0.841, 5.99, 21.5], [2.587, 3.235, 23.264], [9.591, 7.109, 21.787], [4.33, 8.52, 21.304], [9.654, 4.663, 19.374], [4.338, 5.994, 21.499], [9.872, 7.325, 19.488], [2.862, 4.566, 19.359], [3.334, 4.085, 14.714], [3.791, 7.949, 17.542], [5.703, 2.369, 15.301], [4.45, 0.555, 15.712], [10.152, 5.417, 15.166], [2.376, 10.607, 16.367], [1.051, 0.968, 15.04], [6.231, 9.853, 19.641], [3.424, 5.347, 16.822], [8.199, 9.117, 15.751], [9.845, 4.171, 13.483], [4.839, 4.073, 16.15], [1.71, 5.234, 15.671], [8.329, 3.481, 14.658], [0.87, 4.997, 17.566], [6.725, 8.394, 14.289], [5.434, 4.524, 18.256], [8.37, 9.998, 17.79], [2.694, 3.107, 12.296], [4.894, 7.392, 14.461], [8.012, 5.57, 15.367]]}, "run_times": ["melt and quench of 2 cells with the learned potential PET-MAD, 64 runs (165 atoms): 1,986 to 4,777 s each on 4 vCPUs (AMD EPYC, Intel Xeon).", "r²SCAN relaxation, 128 runs (165 atoms): 116 to 967 s each on 16 vCPUs (AMD EPYC, Intel Xeon).", "HSE06 single point, 4 runs (165 atoms): 430 to 681 s each on 16 vCPUs (AMD EPYC)."]}